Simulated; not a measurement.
{"formula": "In6S7", "space_group": "P2_1/m", "property": "surface energy and band edges", "of": {"face": "(0 0 1)", "terminations": ["S, with In at 0.82 Å beneath it as cut", "In, with S at 0.09 Å beneath it as cut"]}, "method": {"name": "r²SCAN on a slab", "program": "dft"}, "notes": ["The cut breaks 8.4 In–S (2.61 to 3.05 Å) bonds per nm², for the two new faces together.", "The slab's two sides differ, so its energy and stress are their means, and any pair of numbers is in the order of the terminations.", "The slab is bare and stoichiometric. A learned potential (PET-OMat) chose its cut and starting positions, from which r²SCAN relaxed it, with its middle held."], "caution": "Some of these results are doubtful; see the notes after them.", "structure": {"cell": {"a": 9.168, "b": 3.906, "c": 17.388, "beta": 101.98}, "sites": [["In", "2e", 0.0238, 0.25, 0.1035], ["In", "2e", 0.0711, 0.25, 0.6238], ["In", "2e", 0.327, 0.25, 0.969], ["In", "2e", 0.4718, 0.25, 0.7769], ["In", "2e", 0.6442, 0.25, 0.4531], ["In", "2e", 0.8172, 0.25, 0.6875], ["S", "2e", 0.1163, 0.25, 0.8485], ["S", "2e", 0.1671, 0.25, 0.4971], ["S", "2e", 0.2381, 0.25, 0.2285], ["S", "2e", 0.5371, 0.25, 0.0894], ["S", "2e", 0.5583, 0.25, 0.5898], ["S", "2e", 0.7511, 0.25, 0.324], ["S", "2e", 0.8314, 0.25, 0.9675]], "relaxed_in": "r²SCAN", "starting_structure": "a measured one from the Crystallography Open Database", "slab": {"atoms": 52, "thickness_A": 34.0, "surface_cell": {"a": 3.91, "b": 9.17, "gamma": 90.0}}}, "values": {"mean_surface_energy_J_per_m2": null, "ionisation_energy_eV": null, "electron_affinity_eV": null}, "ground_state": {"method": "r²SCAN", "program": "dft", "energy_above_hull_meV_per_atom": 23, "magnetic_order": "none"}, "notes_on_the_results": {"notes": ["More than 3.5 Å below the face, neighbouring atoms move 0.5 Å against each other as the slab relaxes, so it may no longer be a piece of this crystal. So its figures are unreliable, and none is given as a value.", "The remaining notes are on the crystal's structure and ground state.", "In r²SCAN, a gap as narrow as this crystal's is often half the real one, or less."], "on_the_method": {"known_error": "None applies, since it gives no value."}}, "run_times": {"this_property": ["The learned potential PET-OMat, first guess at the structure, which DFT may not use (26 atoms): 9 s on 4 vCPUs (Intel Xeon).", "The learned potential PET-OMat, screening and relaxations of candidate slabs, 3 runs (at most 128 atoms): from 3.0 min (1 face) to 10 min (13 faces) on 16 vCPUs (AMD EPYC), summing to 18 min.", "r²SCAN single point, 17 runs: from 21 s (26 atoms, 80 k-points) to 7.2 min (104 atoms, 16 k-points, cell with vacuum) on 16 vCPUs, summing to 30 min.", "r²SCAN single point (104 atoms, 42 k-points, cell with vacuum): 14 min on 32 vCPUs (AMD EPYC).", "r²SCAN relaxation in a fixed cell, 6 runs (cell with vacuum): from 1.9 min (26 atoms, 18 k-points, 8 steps) to 19 min (52 atoms, 18 k-points, 16 steps) on 16 vCPUs, summing to 55 min.", "r²SCAN single point with band energies, 4 runs: from 13 s (26 atoms, 42 k-points, bands at 1 k-point) to 7.3 min (78 atoms, 16 k-points, bands at 15 k-points, cell with vacuum) on 16 vCPUs (AMD EPYC), summing to 16 min.", "r²SCAN single point with band energies (26 atoms, 30 k-points, bands at 1 k-point): 39 s on 4 vCPUs (AMD EPYC).", "HSE06 single point with band energies (26 atoms, 30 k-points, bands at 2 k-points): 5.1 min on 32 vCPUs (AMD EPYC).", "HSE06 single point, 2 runs (52 atoms, 5 k-points, cell with vacuum): 49 min to 2.1 h each on 16 vCPUs.", "Together these used 89 vCPU-hours.", "These runs were for 4 cuts of its faces together."]}}